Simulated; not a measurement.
{"formula": "Mg2AlCr3S8", "space_group": "R-3m", "property": "lattice thermal conductivity", "of": {"temperature_K": 600}, "method": {"name": "the phonons' Boltzmann equation with three-phonon, four-phonon and isotope scattering but none by spins, and wave-like tunnelling between branches, on forces from r²SCAN", "program": "The DFT code, phono3py 4.13 and FourPhonon 1.3, with our own scripts for the force constants", "known_error": "In our test of r²SCAN near 300 K on 44 crystals that are bonded in three dimensions, it lay typically 13% above single crystals' measured values and 50% above polycrystals', and one in ten was off by a factor of 2. None of those was a metal or a magnet, or held hydrogen."}, "notes": ["The crystal is taken as perfectly ordered, and any mixing of its elements on one kind of site, as in a solid solution, would usually lower the conductivity, and greatly if their masses differ widely.", "The conductivity is a mean over directions, for the perfect lattice as it is at 0 K, whether or not that survives to this temperature.", "The force constants were fitted to the forces in 46 randomly displaced supercells, with Born charges found by perturbation theory with PBEsol+U, on the crystal as relaxed in that, with a U of 2.8 eV on Cr.", "The forces are those of the antiferromagnetic state that was calculated, at 0 K. Heat that the spins carry is left out, and so is their scattering of phonons. That scattering would lower the lattice's part, above all where the spins are disordered. In our test at 300 K, MnF₂, MnO and MnTe, and NiO and Fe₂O₃ with a U, came out at 0.7 to 1.4 times their measured conductivities, but Cr₂O₃ at 3.4 times.", "The strongest bonds set the cubic forces' share, which says little of a loosely held atom.", "The carriers' medians are weighted by the heat that each mode carries, and that of the free path needn't be the product of the other two. These medians follow whichever modes still carry the heat, so more scattering can raise them.", "Branches are counted from the lowest at each wavevector.", "The phonons' mesh has 729 wavevectors, and a listed mode's share of the heat is that of all its equivalent wavevectors together. The modes nearest Γ also stand for the longer waves that the mesh misses, so their shares, and those of the lowest frequencies, depend on the mesh.", "Tunnelling between branches is in the conductivity, and is left out of the shares of the heat and of the medians.", "An element's sites are numbered in the order in which the structure lists them.", "The heat capacity and the diffusivity too are the vibrations' alone.", "Wavevectors q are in the reciprocal axes of the conventional cell.", "The remaining notes are on the crystal's structure and ground state.", "r²SCAN can choose the wrong magnetic order, or give one to a crystal that really has none."], "caution": "The crystal's structure or ground state is in some doubt; see the notes after the results.", "structure": {"cell": {"a": 7.209, "c": 17.569}, "sites": [["Mg", "6c", 0, 0, 0.3759], ["Al", "3a", 0, 0, 0], ["Cr", "9d", 0.5, 0, 0.5], ["S", "6c", 0, 0, 0.2377], ["S", "18h", 0.1499, 0.8501, 0.0872]], "relaxed_in": "r²SCAN", "starting_structure": "a calculated one from the Materials Project"}, "values": {"conductivity_W_per_m_K": 8.3, "conductivity_by_axis_W_per_m_K": {"a": 8.6, "b": 8.6, "c": 7.7}, "isotopically_pure_conductivity_W_per_m_K": 8.4, "conductivity_in_100_nm_grains_W_per_m_K": 5.0, "conductivity_by_axis_within_one_100_nm_grain_W_per_m_K": {"a": 5.2, "b": 5.2, "c": 4.6}, "frequency_below_which_heat_is_carried_in_100_nm_grains_cm-1": {"50%": 88, "90%": 232}, "percent_of_heat_by_the_lowest_three_branches_in_100_nm_grains": 67, "lattice_thermal_diffusivity_mm2_per_s": 3.9, "isochoric_heat_capacity_MJ_per_m3_K": 2.12, "heat_carriers": {"median_free_path_nm": 61, "median_speed_km_per_s": 3.6, "median_lifetime_ps": 13, "percent_of_heat_capacity_that_carries_half_the_heat": 0.78}, "frequency_below_which_heat_is_carried_cm-1": {"50%": 64, "90%": 180}, "percent_of_heat_by_frequency_cm-1": {"0 to 25": 9, "25 to 50": 27, "50 to 75": 21, "75 to 100": 17, "100 to 125": 5, "125 to 150": 6, "150 to 175": 4, "175 to 200": 3, "200 to 225": 2, "225 to 250": 2, "over 250": 5}, "percent_of_heat_by_branch": {"1": 21, "2": 34, "3": 24, "4": 1, "5": 3, "6": 3, "7 to 42": 14}, "modes_that_carry_the_most_heat": [{"branch": 3, "at": "q = (1/9, 0, 0)", "equivalent_wavevectors": 6, "frequency_cm-1": 41, "speed_km_per_s": 6.9, "lifetime_ps": 57, "percent_of_heat": 7.4}, {"branch": 2, "at": "q = (1/9, 0, 0)", "equivalent_wavevectors": 6, "frequency_cm-1": 22, "speed_km_per_s": 3.8, "lifetime_ps": 110, "percent_of_heat": 4.5}, {"branch": 2, "at": "q = (1/9, 0, 1/3)", "equivalent_wavevectors": 6, "frequency_cm-1": 35, "speed_km_per_s": 4.1, "lifetime_ps": 68, "percent_of_heat": 3.0}, {"branch": 1, "at": "q = (0, 1/9, 1/3)", "equivalent_wavevectors": 6, "frequency_cm-1": 34, "speed_km_per_s": 4.1, "lifetime_ps": 62, "percent_of_heat": 2.7}, {"branch": 2, "at": "q = (0, 1/9, 1/3)", "equivalent_wavevectors": 6, "frequency_cm-1": 34, "speed_km_per_s": 3.8, "lifetime_ps": 62, "percent_of_heat": 2.4}, {"branch": 3, "at": "q = (0, 0, 1/3)", "equivalent_wavevectors": 2, "frequency_cm-1": 45, "speed_km_per_s": 7.0, "lifetime_ps": 42, "percent_of_heat": 2.3}, {"branch": 1, "at": "q = (1/9, 0, 0)", "equivalent_wavevectors": 6, "frequency_cm-1": 19, "speed_km_per_s": 3.4, "lifetime_ps": 70, "percent_of_heat": 2.2}, {"branch": 3, "at": "q = (1/9, 0, 1/3)", "equivalent_wavevectors": 6, "frequency_cm-1": 59, "speed_km_per_s": 6.5, "lifetime_ps": 20, "percent_of_heat": 2.1}], "heat_capacity_weighted_anharmonic_linewidth_percent_of_frequency": 1.4, "cubic_forces_at_classical_thermal_displacements_percent_of_harmonic": 23, "four_phonon_percent_of_heat_carrying_phonons_scattering": 8, "tunnelling_percent_of_conductivity": 5}, "ground_state": {"method": "r²SCAN", "program": "dft", "energy_above_hull_meV_per_atom": 1, "magnetic_order": "antiferromagnetic"}, "notes_on_the_results": {"notes": ["The conductivity would be 10% higher without four-phonon scattering, and 1% lower in the relaxation-time approximation.", "Our own correction for the longest sound waves, which phono3py's mesh samples poorly, gives 12% of the conductivity.", "The grains' walls are taken to scatter every phonon. The conductivity in grains includes 0.37 W/(m K) of tunnelling, which was calculated again with the walls' scattering added to the modes' widths. The values by axis within one grain include tunnelling.", "Tunnelling isn't calculated again for the mean values without four-phonon scattering and with one isotope of each element, but is held at 0.38 W/(m K).", "By the fitted force constants, the lowest optical mode at Γ is 132 cm⁻¹, moving the atoms mostly perpendicular to c, with 55% of its kinetic energy on Cr and 45% on S (45% on S2); and the lowest mode of the waves that double the cell, at q = (0, 0, 3/2), is 69 cm⁻¹, moving the atoms mostly perpendicular to c, with 51% of its kinetic energy on S (32% on S2 and 19% on S1) and 44% on Cr. A mode can be low because its atoms are heavy, so these shares needn't show which atom is held most loosely.", "A separate calculation of its harmonic spectrum, by frozen waves, found no imaginary mode at its own wavevectors.", "The remaining notes are on the crystal's structure and ground state.", "Without a U, the gap in r²SCAN of a compound with moments on an open d shell can be several times too narrow."]}, "run_times": {"this_property": ["Drawing of randomly displaced supercells: 2 s on 4 vCPUs (Intel Xeon).", "r²SCAN single point, 39 runs (spin-polarised): from 20 s (84 atoms, 6 k-points) to 2.2 min (140 atoms, 2×2×2 k-mesh) on 16 vCPUs, summing to 35 min.", "r²SCAN single point, 4 runs (spin-polarised): from 4 s (112 atoms, 6 k-points) to 5 s (84 atoms, 16 k-points) on one H100 GPU, summing to 19 s.", "r²SCAN single point, 7 runs (spin-polarised): from 89 s (84 atoms, 2×2×2 k-mesh) to 5.6 min (140 atoms, 3 k-points) on 4 vCPUs, summing to 20 min.", "PBEsol+U single point, 2 runs (28 atoms, spin-polarised): 9 s (25 k-points) and 17 s (108 k-points) on 4 vCPUs (Intel Xeon 6975P-C).", "PBEsol+U relaxation (28 atoms, 25 k-points, spin-polarised, 5 steps): 18 s on 4 vCPUs (Intel Xeon 6975P-C).", "PBEsol+U single point with band energies, 2 runs (28 atoms, 108 k-points, spin-polarised): 25 s (bands at 24 k-points) and 31 s (bands at 27 k-points) on 16 vCPUs (AMD EPYC).", "PBEsol+U single point with band energies, 2 runs (28 atoms, 108 k-points, bands at 11 k-points, spin-polarised): 49 to 85 s each on 4 vCPUs (Intel Xeon).", "PBEsol+U DFPT permittivity and Born charges with their ground state (28 atoms, 32 k-points, further k-points of its own for the field's response, spin-polarised): 3.4 min on 4 vCPUs (Intel Xeon 6975P-C).", "phono3py and FourPhonon, phonon Boltzmann transport with three-phonon scattering and randomly sampled four-phonon processes, after a fit of force constants to given forces (14 atoms, 729 three-phonon q-points): 5.8 min on 16 vCPUs (AMD EPYC).", "Together these used 13 vCPU-hours and 19 s of an H100."]}}